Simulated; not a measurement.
{"molecule": "GeMe3(NEtMe)", "what": "The cross section and rate for the ionisation of (ethylmethylamino)trimethylgermane by electrons, with its polarisability, in the gas", "formula": "C6H17GeN", "ligands": {"Me": "methyl", "NEtMe": "ethylmethylamido"}, "about": "Each species is calculated as one molecule in vacuum, in its lowest form found. Molecules are chosen to fill series, and some have never been made.", "series": ["The ions of Ge(NEtMe)X3, in the gas", "The ions of GeMe3X, in the gas"], "method": {"structure": "The lowest form found of the neutral, a singlet, from starts that the learned potential OrbMol-v2 proposed. It was relaxed in ωB97X-D3(BJ), in PySCF.", "cross_section": "The binary-encounter-Bethe (BEB) model of Kim and Rudd (Phys. Rev. A 50, 3954), a formula with no fitted constant, on the binding and kinetic energies of Hartree–Fock orbitals from PySCF 2.15.1. Those are in def2-TZVP. The level with the largest share (98%) of the orbital that ωB97X-D3(BJ)'s ion lacks is moved to ωB97M-V's vertical ionisation energy, as is any that lies above that, and the others keep Hartree–Fock's energies, which are often too deep. The rates depend strongly on those levels, so they're rougher than the peak. It's the total over all the ions that a collision gives, but leaves out excitation followed by autoionisation. Orbitals of like energies are listed together. Atoms beyond Ne have that basis uncontracted, and SBKJC core potentials, after Huo and Kim (Chem. Phys. Lett. 319, 576). Ionisation from those cores is left out.", "on_G₀W₀'s_levels": "The same sum, on ωB97X-D3(BJ)'s orbitals in that basis, with their binding energies from PySCF's G₀W₀ (density-fitted, by analytic continuation), and with no level moved. Each estimates a band of the photoelectron spectrum, without spin–orbit coupling, though beyond about 20 eV a real band often breaks up into satellites. Levels that DFT puts deeper than 40 eV only keep DFT's energies, and are marked so. A level's make-up is Löwdin's, in the free atoms' orbitals.", "dipole_and_polarisability": "ωB97M-V without its VV10 term, in PySCF, with all electrons in x2c-TZVPPall and diffuse functions. The polarisability is the electronic part alone, from the dipole in small static fields."}, "checks_against_measurements": ["On 13 measured peak cross sections of main-group molecules (etchants, CO2 and halides of Si, Ga, Ge and Sn), BEB on Hartree–Fock's levels is off by a mean of 1.54 Å² (20.6%), and it misses the limits that were set beforehand (20% in values, 50% in their differences, and 85% of those with the right sign). Its mean signed error is -9.8%, and its largest is 3.71 Å². Its differences between related molecules are 38% off, and 10 of the 11 that are clearly not zero have the right sign. On those 13, BEB on G₀W₀'s levels is off by 22.7%, and misses the limits too. On 7 more (alcohols, oxides of nitrogen and C2H2), which are too few to judge, the two are off by 12.5% and 20.6%, or 16.1% and 19.5% with a rough value for SiMe4.", "The rates, and the cross sections away from the peak, aren't checked.", "On 240 measured photoelectron bands up to 20 eV, of 50 small closed-shell molecules with no metal (matched in order), G₀W₀ is off by a mean of 0.24 eV (1.6%) and at most 1.0 eV, which passes the limit of 3% that was set beforehand. On 58 measured first bands of closed shells, many with heavy atoms, G₀W₀ is off by a mean of 0.15 eV (1.3%) and at most 0.5 eV, which passes the limit of 3% that was set beforehand. Radicals' aren't checked.", "On 16 measured polarisabilities (of hydrides, halides, three metallocenes and OsO4), ωB97M-V is off by a mean of 0.31 Å³ (3.6%), which passes the limit of 6% that was set beforehand, as do its trends. It had no case like this one, so this counts as unchecked."], "vertical_ionisation_energy_eV": {"ωB97M-V": 7.66, "PBE0-D3(BJ)": 7.46, "r²SCAN-D4": 7.34, "B2GP-PLYP-D3(BJ)": 7.64}, "Hartree–Fock_orbitals_[binding_eV,kinetic_eV,electrons]": [[9.0, 42.7, 2, "moved to the ionisation energy"], [11.3, 28.2, 4], [11.9, 35.1, 2], [13.0, 32.1, 2], [13.8, 30.7, 2], [14.5, 27.6, 8], [14.9, 26.4, 4], [15.2, 25.1, 4], [15.9, 27.4, 2], [16.5, 23.3, 2], [16.8, 28.1, 2], [18.2, 26.0, 2], [21.7, 35.0, 2], [24.3, 37.0, 2], [24.9, 32.8, 4], [26.1, 28.7, 2], [27.1, 36.6, 2], [32.1, 44.8, 2], [305.3, 435.9, 12], [422.3, 601.9, 2]], "BEB_cross_section_Å²": {"8 eV": 0.0665, "10 eV": 0.487, "12 eV": 1.03, "15 eV": 2.73, "20 eV": 7.8, "30 eV": 15.2, "50 eV": 21.4, "70 eV": 22.6, "100 eV": 21.9, "200 eV": 17.2, "500 eV": 9.99, "1000 eV": 6.02}, "its_peak": {"eV": 73, "Å²": 22.6}, "BEB_rate_coefficient_for_Maxwellian_electrons_m³_per_s": {"kT = 2 eV": {"value": 6.9e-16, "with_the_methods'_highest_and_lowest_ionisation_energies": [6.9e-16, 8e-16]}, "kT = 3 eV": {"value": 4.7e-15, "with_the_methods'_highest_and_lowest_ionisation_energies": [4.7e-15, 5.1e-15]}, "kT = 5 eV": {"value": 2.9e-14, "with_the_methods'_highest_and_lowest_ionisation_energies": [2.9e-14, 3e-14]}, "kT = 10 eV": {"value": 1.5e-13, "with_the_methods'_highest_and_lowest_ionisation_energies": [1.5e-13, 1.6e-13]}}, "on_G₀W₀'s_levels": {"G₀W₀_levels_[binding_eV,kinetic_eV,electrons,make-up]": [[8.0, 44.2, 2, "67% N 2p"], [10.6, 29.1, 4, "64% C 2p"], [11.1, 35.4, 2, "37% C 2p, 27% N 2p"], [12.3, 32.7, 2, "49% C 2p, 39% H 1s"], [12.9, 31.4, 2, "60% C 2p, 32% H 1s"], [13.7, 28.3, 8, "59% C 2p, 36% H 1s"], [14.0, 27.1, 4, "59% C 2p, 34% H 1s"], [14.3, 25.4, 4, "58% C 2p, 33% H 1s"], [14.7, 27.6, 2, "57% C 2p, 24% H 1s"], [15.3, 24.1, 2, "58% C 2p, 22% H 1s"], [15.5, 28.0, 2, "56% C 2p, 22% H 1s"], [16.7, 27.0, 2, "45% C 2p"], [19.4, 35.4, 2, "29% H 1s, 24% C 2s"], [21.5, 38.1, 2, "39% C 2s, 32% H 1s"], [22.0, 33.7, 4, "50% C 2s, 38% H 1s"], [22.8, 28.9, 2, "48% C 2s, 32% H 1s"], [23.7, 37.3, 2, "53% C 2s, 27% H 1s"], [27.2, 45.1, 2, "41% N 2s, 28% C 2s"], [279.3, 435.5, 12, "99% C 1s", "DFT's"], [391.2, 601.4, 2, "100% N 1s", "DFT's"]], "BEB_cross_section_Å²": {"8 eV": 0.00324, "10 eV": 0.375, "12 eV": 1.16, "15 eV": 3.56, "20 eV": 9.42, "30 eV": 17.7, "50 eV": 24.1, "70 eV": 25.2, "100 eV": 24.2, "200 eV": 18.8, "500 eV": 10.8, "1000 eV": 6.53}, "its_peak": {"eV": 70, "Å²": 25.2}, "BEB_rate_coefficient_for_Maxwellian_electrons_m³_per_s": {"kT = 2 eV": 7.2e-16, "kT = 3 eV": 5.4e-15, "kT = 5 eV": 3.4e-14, "kT = 10 eV": 1.8e-13}, "agreement": "Its first level, at 7.98 eV, is 4% above ωB97M-V's vertical ionisation energy. Its peak is 11% above that on Hartree–Fock's levels, and its rate at kT = 3 eV is 15% above theirs."}, "in_ωB97M-V": {"dipole_moment_D": 0.5, "mean_polarisability_Å³": 17.0}, "atoms_in_ωB97X-D3(BJ)_Å": "Ge 0.000 0.000 0.000; C 1.427 -0.969 -0.905; H 1.164 -2.035 -0.973; H 2.379 -0.885 -0.361; H 1.571 -0.584 -1.926; C -0.193 -0.632 1.843; H 0.759 -0.564 2.390; H -0.526 -1.681 1.855; H -0.942 -0.030 2.380; C -1.698 -0.244 -0.926; H -2.509 0.300 -0.420; H -1.969 -1.311 -0.951; H -1.624 0.124 -1.960; C 2.529 2.031 1.296; C 1.803 2.212 -0.042; N 0.407 1.803 -0.062; C -0.481 2.683 0.675; H 3.565 2.404 1.235; H 2.024 2.576 2.108; H 2.571 0.967 1.582; H 2.343 1.652 -0.823; H 1.855 3.276 -0.342; H -1.529 2.380 0.521; H -0.303 2.700 1.770; H -0.385 3.722 0.310", "run_times": ["ωB97X-D3(BJ) relaxations of a neutral species, with its vibrations, and its single points in four functionals and with spin–orbit coupling, and its ions at that structure, its Hartree–Fock orbitals and its dipole in small fields, in PySCF (25 atoms): 1,343 s on 8 vCPUs (AMD EPYC).", "ωB97X-D3(BJ) single points of a neutral and its cation, with the neutral's Hartree–Fock orbitals and G0W0 levels, in PySCF (25 atoms): 228 s on 8 vCPUs (Intel Xeon)."]}